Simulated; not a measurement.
{"formula": "Co2FeSi", "space_group": "Fm-3m", "property": "phonon-limited electrical resistivity", "method": {"name": "Harmonic phonons and their coupling to each spin's electrons by linear response in PBEsol, without spin–orbit coupling, and then the Boltzmann equation with the spins held in the ground state's order, whose result our own script scales to the converged plasma energies", "program": "dft", "known_error": "It leaves out magnons and disorder of the spins, and in our tests it gave 0.24 to 0.79 times the measured resistivities of seven magnets that are ordered at 300 K, and Fe's current a polarisation of 21%, against 77% measured in a film (arXiv:2412.20531). Those tests had a wider smearing, of Methfessel and Paxton's kind, than this run, whose Gaussian of 0.05 eV we haven't tested against measurements."}, "notes": ["The mesh of phonons stands for a supercell 12 Å wide.", "The current is shared between the spins by Ziman's formula, as if only phonons scattered, and no collision flipped a spin.", "Magnons and disorder of the spins are left out. They add to the resistivity and mix the two spins' currents, the more so the nearer the ordering temperature is, which isn't calculated here.", "A magnet's phonons are interpolated plainly, with no correction from the mesh for the Fermi surface, which can put λ a fifth or more off.", "These numbers are for spins that are held in order, which can itself make directions differ. If the real crystal orders only below 300 K, or not at all, then at 300 K its current isn't polarised, and any disordered moments may scatter more than the phonons do.", "It's in PBEsol since the DFT code's linear response in r²SCAN doesn't take magnets.", "The remaining notes are on the crystal's structure and ground state.", "r²SCAN can give a metal moments that are too large, or that the real one lacks, and can choose the wrong order."], "caution": "Some of these results are doubtful; see the notes after them.", "values": {"resistivity_300K_microohm_cm": 6.5, "current_weighted_mean_free_path_300K_nm": 18, "currents_spin_polarisation_towards_the_majority_percent": 95, "carriers_by_spin": {"majority": {"plasma_energy_eV": 6.0, "states_at_fermi_level_per_eV_per_atom": 0.18, "electron_phonon_coupling_lambda": 0.2, "transport_electron_phonon_coupling": 0.23}, "minority": {"plasma_energy_eV": 1.9, "states_at_fermi_level_per_eV_per_atom": 0.8, "electron_phonon_coupling_lambda": 0.91, "transport_electron_phonon_coupling": 0.86}}}, "structure": {"cell": {"a": 5.6}, "sites": [["Co", "8c", 0.25, 0.25, 0.25], ["Fe", "4a", 0, 0, 0], ["Si", "4b", 0.5, 0.5, 0.5]], "relaxed_in": "r²SCAN", "starting_structure": "a calculated one from the Materials Project"}, "measured": ["The measured Curie temperature is 1100 K, by vibrating-sample magnetometry, on a polycrystal (Wurmehl et al., arXiv:cond-mat/0506729, 2005)."], "ground_state": {"method": "r²SCAN", "program": "dft", "energy_above_hull_meV_per_atom": 0, "magnetic_order": "ferromagnetic"}, "notes_on_the_results": {"notes": ["The values aren't for the structure given, but for the one to which it relaxes again in PBEsol, where its volume is 2.7% smaller. The moments within its atoms' spheres are 14% below the ground state's, and its net moment is 5.29 μB per formula unit, against the ground state's 5.98.", "Any mean free path isn't scaled to the converged plasma energies, and its convergence wasn't checked. With an eighth of the points on the mesh for the Fermi surface, the resistivity differs by under 1%. For any spin that carries much of the current, the full mesh's density of states is within 3% of the converged one. The phonons' own mesh wasn't refined. The phonons were calculated directly at none of the wavevectors that would double the primitive cell, so an instability there could be missed."]}, "run_times": {"this_property": ["PBEsol single point (4 atoms, 6×6×6 k-mesh, spin-polarised): 3 s on 4 vCPUs (AMD EPYC).", "PBEsol relaxation, 2 runs (4 atoms, spin-polarised): 9 s (1,024 k-points, 6 steps) and 16 s (17×17×17 k-mesh, 5 steps) on 4 vCPUs (AMD EPYC).", "PBEsol DFPT electron–phonon coupling with its ground state and Boltzmann resistivity (4 atoms, 15×15×15 k-mesh, 3×3×3 q-mesh, 26×26×26 fine k- and q-mesh, spin-polarised): 18 min on 16 vCPUs (Intel Xeon).", "Together these used 4.9 vCPU-hours."]}}